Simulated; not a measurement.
{"formula": "Sr2CoHfO6", "space_group": "Fm-3m", "property": "band gap", "method": {"name": "HSE06, without phonons or spin–orbit coupling, but for the values that name the coupling", "program": "dft", "known_error": "In our tests on 44 magnetic insulators of 3d metals, HSE06 missed the measured gap, mostly an edge of absorption, by 0.7 eV on average, and was usually too wide."}, "notes": ["Whether the gap is direct is judged in the zone of the magnetic cell, which is twice as large as the crystal's primitive cell and folds its bands.", "That is with the moments along c, and is only an estimate, since a magnet's band edges may be other states in the two methods.", "The remaining notes are on the crystal's structure and ground state.", "r²SCAN+U can choose the wrong magnetic order, or give one to a crystal that really has none."], "structure": {"cell": {"a": 7.839}, "sites": [["Sr", "8c", 0.25, 0.25, 0.25], ["Co", "4a", 0, 0, 0], ["Hf", "4b", 0.5, 0.5, 0.5], ["O", "24e", 0.2391, 0, 0]], "relaxed_in": "r²SCAN+U (U = 2.3 eV on Co)", "starting_structure": "a calculated one from the Alexandria database"}, "values": {"band_gap_eV": 2.33, "gap_type": "direct", "least_direct_gap_eV": 2.33, "band_gap_with_spin_orbit_eV": 2.31, "sizes_of_the_largest_moments_within_atomic_spheres_μB": {"Co": 0.98}}, "ground_state": {"method": "r²SCAN+U", "program": "dft", "energy_above_hull_meV_per_atom": 41, "band_gap_eV": 1.31, "band_gap_with_spin_orbit_eV": 1.3, "magnetic_order": "antiferromagnetic"}, "notes_on_the_results": {"notes": ["The gap with spin–orbit coupling is HSE06's, less the 0.02 eV that the coupling takes from the gap in r²SCAN+U on this structure."]}, "run_times": {"this_property": ["HSE06 single point (20 atoms, 32 k-points, spin-polarised): 91 s on 16 vCPUs (Intel Xeon)."]}}